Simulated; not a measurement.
{"fragment": "CH3C(C)OH", "formula": "C3H4O", "face": "Cu(111)", "about": "Part of a network of reactions for the thermal atomic layer deposition of Cu on itself. The slab was cut from the crystal at rev-vdW-DF2's lattice (a = 3.608 Å), and is 6.2 Å thick, with its lowest 50% of atoms held. In rev-vdW-DF2's tests of this slab with Cl, CO and an adatom, a finer k-mesh than the energies' moved an energy of adsorption by up to 0.02 eV (1.4%), a wider cell (where the site was the same) by 0.03 eV (2.2%), and more held layers by 0.04 eV (3.0%), where the percentages are of those energies' mean size.", "method": "Plane-wave PAW DFT. rev-vdW-DF2 made the structures and vibrations, from starts that learned potentials proposed, and r²SCAN+rVV10, optB88-vdW and RPBE are single points on those structures. optB88-vdW is close kin to rev-vdW-DF2, so their agreement shows little, and RPBE has no dispersion, so it binds large fragments too weakly. A star marks what is adsorbed. Each fragment is alone in its cell on a clean face, where a film that grows is crowded and rough. Energies are electronic, with no zero-point energy unless they say so. The slab is Cu64, with its lowest 32 atoms held, in a cell of 0.90 nm² by 22.5 Å, with a dipole correction. Its k-mesh is 2×2 shifted for structures and 4×4 shifted for energies, which are extrapolated from a Gaussian smearing of 0.2 eV. Each energy had a search for lower electronic states. rev-vdW-DF2's also tested for a magnet, and the other methods have spin only where it found one. Free molecules and solids were relaxed in rev-vdW-DF2 too, in cells and meshes of their own, and each method has one cutoff for them and the slab. Atoms count as bonded within 1.22 times the sum of their covalent radii plus 0.1 Å, and hollows of different stacking aren't told apart. Wavenumbers are with the slab held still, so by the reduced mass the stretch of a bond to one of its atoms is too low, by up to about half where that atom is much the lighter.", "search": "The learned potential PET-MAD relaxed 112 starts, which were made by docking it at random sites. It then tried 64 changes to the lowest. Another learned potential relaxed 144 more starts. DFT relaxed 3 of the proposed structures.", "known_errors": ["Against 9 binding energies of H, O and small molecules on Ru, Rh and Ir, derived from measurements, the mean absolute error was 0.33 eV (29% of the mean size) in rev-vdW-DF2, 0.49 (43%) in r²SCAN+rVV10, 0.33 (29%) in optB88-vdW and 0.29 (25%) in RPBE. In rev-vdW-DF2, all of them were too strong. RPBE's error is mostly that of NH₃ and two alkanes, which it binds too weakly or not at all. In rev-vdW-DF2, 7 differences between them of over 0.2 eV (0.61 on average) were 25% off, and 100% had the right sign. So rev-vdW-DF2 missed our pass mark (0.2 eV and 25%, with differences under 50% off and 85% right in sign). Trends between faces are barely tested. No measured case had a halogen, a precursor or a large ligand, or was on Mo or a compound.", "A random 75 early fragments were searched again, about three times as hard and from another seed. In rev-vdW-DF2 that found a state over 0.1 eV lower (3% of a mean formation energy) in 6 of them, by at most 0.8 eV. The larger ones among them had had about 50 to 65 starts on PET-MAD, where later ones have 112."], "formation_energy_eV": {"reaction": "3 CH4(g) + H2O(g) → CH3C(C)OH* + 5 H2(g)", "rev-vdW-DF2": 3.86, "r²SCAN+rVV10": 4.08, "optB88-vdW": 3.83, "RPBE": 4.94, "range": "1.11 eV, 27% of their mean size (0.25 eV without RPBE)", "signs": "agree"}, "in_rev-vdW-DF2": {"bonded": "C to 3 Cu", "bonds_to_the_slab_Å": {"C1–Cu(s)": [1.94, 1.95, 1.95]}, "own_bonds_Å": {"C1–C2": 1.37, "C2–C3": 1.49, "C3–H4": 1.1, "C3–H5": 1.1, "C3–H6": 1.09, "C2–O7": 1.35, "O7–H8": 0.98}, "bader_charge_e": -0.38, "bader_charges_e": {"C1": -0.54, "C2": 0.54, "C3": 0.04, "H4": 0.04, "H5": 0.04, "H6": 0.03, "O7": -1.06, "H8": 0.55}, "work_function_eV": {"clean": 5.02, "with_it": 4.61}, "d_band_centre_of_the_bonded_atoms_when_clean_eV": -2.44, "largest_move_of_a_slab_atom_Å": 0.11, "wavenumbers_cm-1": "29 53 66 133 219 241 334 465 514 578 629 894 986 1000 1176 1282 1350 1403 1414 1506 2942 2994 3054 3448", "poses_and_their_eV_above_it_on_the_structures_mesh": [["C to 3 Cu", 0.0], ["C to 3 Cu", 0.06]], "structure_Å": "C1 0.00 0.00 1.27; C2 -0.16 0.04 2.64; C3 0.06 1.22 3.52; H4 -0.86 1.43 4.09; H5 0.85 0.99 4.25; H6 0.34 2.10 2.93; O7 -0.54 -1.06 3.33; H8 -0.66 -1.79 2.69; Cu(s) -1.33 0.79 0.09; Cu(s) -0.03 -1.51 0.05; Cu(s) 1.29 0.80 0.07"}, "run_times": ["a search for a fragment's poses with the learned potential PET-MAD (72 atoms): 489 s on 16 vCPUs (AMD EPYC).", "relaxations with a learned potential, and not DFT (72 atoms): 24 s on one shared H100.", "rev-vdW-DF2 relaxation of a slab, 4 runs (64 to 72 atoms): 33 to 123 s each on 16 vCPUs (AMD EPYC, Intel Xeon).", "rev-vdW-DF2 single point on a slab, with a search for lower electronic states, 3 runs (64 to 72 atoms): 61 to 405 s each on 16 vCPUs (AMD EPYC, Intel Xeon).", "r²SCAN+rVV10 single point on a slab, with a search for lower electronic states, 2 runs (64 to 72 atoms): 156 to 164 s each on 16 vCPUs (AMD EPYC).", "optB88-vdW single point on a slab, with a search for lower electronic states, 2 runs (64 to 72 atoms): 51 to 147 s each on 16 vCPUs (AMD EPYC, Intel Xeon).", "RPBE single point on a slab, with a search for lower electronic states, 2 runs (64 to 72 atoms): 42 to 52 s each on 16 vCPUs (AMD EPYC, Intel Xeon).", "rev-vdW-DF2 force constants of an adsorbate by finite differences in the DFT code, 2 runs (72 atoms): 350 to 643 s each on 16 vCPUs (Intel Xeon)."]}